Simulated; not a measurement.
{"property": "core-level binding energies and their shifts (XPS)", "surface": "bare Co(0001)", "species": "PH3 (phosphine), after a reaction on the surface. It is split into PH2 (bonded to the surface's Co) and H (bonded to the surface's Co). Within the adsorbate 1 P–H bond opened.", "structure_from": "r²SCAN+rVV10 in our DFT code relaxed it, after a search with a learned potential. That search was for the whole adsorbate and met this product on the way, so other products may lie lower, and the barrier to it wasn't calculated. In that functional it lies at -2.16 eV from the clean slab and the free adsorbate.", "series": ["Core levels of the products of the adsorption of the hydrides of Si, P, S and Cl on bare Co(0001), changing the element", "Core levels of the products of the adsorption of the hydrides of group 15 on bare Co(0001), changing the element", "Core levels of the products of the adsorption of the compounds MH3 on bare Co(0001), changing the central atom M", "Core levels of the products of the adsorption of PH3 on the close-packed faces of bare metals, changing the metal", "Core levels of the products of the adsorption of PH3 on the metals, nitrides and oxides that meet in selective deposition, changing the surface"], "slab": "The slab was cut from the bulk crystal, with 4 atomic layers. The lowest 2 are held at the bulk's places. Here its cell has 64 Co, P and 3 H in all, on 0.84 nm², which makes 1.19 of the added species per nm².", "definition": "A binding energy is the energy that takes one electron out of that atom's core shell, with the other electrons relaxed and the nuclei held, as in the main line of an X-ray photoelectron spectrum (XPS). It counts from the Fermi level. For a shift from a gas, the clean face's work function is added. A shift is this line less the other, so that a positive one is a higher binding energy. Its initial-state part is the change in the depth of the shell's Kohn–Sham level without a hole, and its final-state part is the rest, which is negative where the hole is better screened. Satellites, multiplets and vibrations are left out.", "method": "Plane-wave PAW DFT in VASP 6.6.1, in r²SCAN, RPBE and PBEsol, all on that one structure, with a cutoff of 450 eV, real-space projectors, Gaussian smearing of 0.15 eV, a shifted 3×3 mesh, and the Coulomb kernel cut off across the vacuum. The PAW files are Co, P_GW and H. Each energy is the difference of two self-consistent total energies, with and without the hole (ΔSCF). The hole is spherical and has no spin, and the rest of the core is frozen. The runs are spin-polarised, with a free moment. The electron goes to the Fermi level. Our own classical correction, for a charge and its mirror image with the calculated dipole, takes out the repulsion of the hole's periodic images. Charges are Bader's, from critic2, and count the hole's own. They're only a rough guide to a shift, since a hole makes its atom's basin swell, and the border between two atoms of one element moves easily. So a species' gain of Bader electrons overstates what the hole draws from the slab, most of all where its atom is bonded to the surface. A bond here is a distance within about 0.4 Å of the sum of two covalent radii.", "scale": "The calculation gives only differences, so each functional is made to match one measured line of each element, which no shift depends on: P 2p3/2 at 137.04 eV in PH3 gas (our estimate from the 136.87 eV of Perry et al., 1974, on a later calibration); Co 2p3/2 at 778.06 eV from the Fermi level in CoTe₂ (as given by Shelke et al., 2025).", "known_errors": "Our lab check was on faces of metals, clean and with atoms or small molecules. r²SCAN missed 19 measured shifts of the substrate's own top atoms by 0.07 eV on average, or 20% of their mean size (RPBE by 0.06 eV and PBEsol by 0.06 eV), and by 0.1 at most, and had the right sign in 15 of the 15 of 0.2 eV or more. It missed 34 binding energies by 0.20 eV on average, or 0.05% (RPBE by 0.26 eV and PBEsol by 0.27 eV), and by 0.7 at most. In a change of those from one species or surface to another it missed by 0.29 eV, or 23% of the changes' mean size. That met our own marks. It had no case like this one, with such a species on this sort of substrate, so these values' errors may be larger. The scale of Co is set in a metallic crystal, and carries over to other materials less well. On such scales r²SCAN's binding energies of gases were off from measurements by -0.1 to +0.1 eV for Sn, -1.2 to -0.3 eV for Ti, -1.1 to -0.3 eV for Cr, +0.3 to +0.4 eV for Fe and +0.2 to +0.9 eV for Co (at most 0.3%), and no other element was tested. A distance between such a line and another element's has that error too, and shifts between like compounds should be surer. On the molecules by which we chose the PAW files, r²SCAN's shifts differed on average from those of all-electron PySCF, whose whole core relaxes, by 0.25 eV for P (7%; 6 molecules; 0.10 eV in the final-state part alone) and 0.04 eV for Co (5%; 2 molecules; 0.17 eV in the final-state part alone). In tests on Al, Cu or Ru, a line moved by 0.02 eV on average and 0.07 at most with the holes twice as far apart, at the same coverage (6 holes, in PBEsol); by 0.01 eV on average and 0.02 at most with a finer k-mesh (6 holes, in PBEsol); by 0.04 eV on average and 0.14 at most with a cutoff of 600 eV and exact projectors (6 holes, in r²SCAN). At the top of a tall species the holes' distance moved one by 0.11 eV. No thicker slab of a metal was tested. No shift of a surface species from a free molecule was checked against measurements, and such a one also has the error of the face's vacuum level. The lines are for this coverage, and include the field of the species in the other cells. In three PBEsol tests outside metals, a quarter of the coverage moved a line by 0.14 to 0.37 eV, or 14 to 27% of the species' change to the vacuum level. A line also depends on its structure: bonds 0.02 Å shorter moved one molecule's Hf 4f by 0.22 eV.", "substrate": {"about": "Its own lines are of a hole in a supercell of 36 atoms of the bulk crystal, at the slab's calculated lattice. The scales' crystals have lattices of their own, so even a pure metal's line can differ a little from the one that sets its scale.", "binding_energy_eV": {"Co 2p3/2": {"r²SCAN": 778.42, "RPBE": 778.29, "PBEsol": 778.35}}, "clean_face's_work_function_eV": {"r²SCAN": 5.01, "RPBE": 4.78, "PBEsol": 5.1}, "work_function_with_the_species_in_r²SCAN_eV": 4.52}, "lines": [{"line": "P 2p3/2", "atom": "P1", "which_is": "P in PH2, bonded to 2 H, and to 3 Co of the surface", "atoms_like_it_with_itself": 1, "bond_lengths_ang": {"H": [1.41, 1.6], "surface Co": [2.15, 2.18, 2.18]}, "height_over_the_clean_face's_outermost_heavy_atom_ang": 1.7, "binding_energy_eV": {"r²SCAN": 129.43, "RPBE": 129.51, "PBEsol": 129.56}, "shifts": [{"from": "free PH3's P bonded to 3 H", "eV": {"r²SCAN": -2.6, "RPBE": -2.75, "PBEsol": -2.37}, "initial-state_part_in_r²SCAN_eV": 1.62, "final-state_part_in_r²SCAN_eV": -4.22}], "in_r²SCAN": {"bader_charge_without_and_with_the_hole_e": [0.43, -0.3], "species'_gain_of_bader_electrons_with_the_hole": 1.04, "correction_for_the_hole's_images_already_included_eV": 0.0}}, {"line": "Co 2p3/2", "atom": "Co2", "which_is": "surface Co bonded to H and 9 Co, and to P of the species", "atoms_like_it_with_itself": 2, "bond_lengths_ang": {"H": [1.65], "Co": "2.42 to 2.59", "species P": [2.18]}, "height_over_the_clean_face's_outermost_heavy_atom_ang": 0.1, "doubt": "The atom has a moment, so its measured line is split by the hole's spin, and this is only about the mean of those parts.", "binding_energy_eV": {"r²SCAN": 778.39, "RPBE": 778.26, "PBEsol": 778.3}, "shifts": [{"from": "the substrate's own line", "eV": {"r²SCAN": -0.03, "RPBE": -0.03, "PBEsol": -0.05}, "initial-state_part_in_r²SCAN_eV": -0.15, "final-state_part_in_r²SCAN_eV": 0.12}], "in_r²SCAN": {"bader_charge_without_and_with_the_hole_e": [0.01, -0.07], "moment_without_and_with_the_hole_muB": [1.52, 0.36], "range_of_the_like_atoms'_initial-state_shifts_from_this_one_eV": [0.0, 0.05], "correction_for_the_hole's_images_already_included_eV": 0.0}}, {"line": "Co 2p3/2", "atom": "Co3", "which_is": "surface Co bonded to H and 9 Co", "atoms_like_it_with_itself": 2, "bond_lengths_ang": {"H": [1.76], "Co": "2.41 to 2.48"}, "height_over_the_clean_face's_outermost_heavy_atom_ang": 0.0, "doubt": "The atom has a moment, so its measured line is split by the hole's spin, and this is only about the mean of those parts.", "binding_energy_eV": {"r²SCAN": 778.38, "RPBE": 778.16, "PBEsol": 778.19}, "shifts": [{"from": "the substrate's own line", "eV": {"r²SCAN": -0.03, "RPBE": -0.13, "PBEsol": -0.16}, "initial-state_part_in_r²SCAN_eV": -0.05, "final-state_part_in_r²SCAN_eV": 0.02}], "in_r²SCAN": {"bader_charge_without_and_with_the_hole_e": [0.07, -0.06], "moment_without_and_with_the_hole_muB": [1.83, 0.48], "correction_for_the_hole's_images_already_included_eV": 0.0}}, {"line": "Co 2p3/2", "atom": "Co4", "which_is": "surface Co bonded to 9 Co, and to P of the species", "atoms_like_it_with_itself": 1, "bond_lengths_ang": {"Co": "2.41 to 2.59", "species P": [2.15]}, "height_over_the_clean_face's_outermost_heavy_atom_ang": 0.1, "doubt": "The atom has a moment, so its measured line is split by the hole's spin, and this is only about the mean of those parts.", "binding_energy_eV": {"r²SCAN": 778.38, "RPBE": 778.24, "PBEsol": 778.28}, "shifts": [{"from": "the substrate's own line", "eV": {"r²SCAN": -0.04, "RPBE": -0.05, "PBEsol": -0.07}, "initial-state_part_in_r²SCAN_eV": -0.12, "final-state_part_in_r²SCAN_eV": 0.08}], "in_r²SCAN": {"bader_charge_without_and_with_the_hole_e": [-0.02, -0.11], "moment_without_and_with_the_hole_muB": [1.59, 0.37], "correction_for_the_hole's_images_already_included_eV": 0.0}}], "agreement_of_the_functionals": {"shifts_whose_sign_they_agree_on": 1, "shifts_whose_sign_they_disagree_on": 0, "other_shifts_within_0.1_eV_of_zero_in_one_or_more": 3, "their_mean_span": "0.14 eV, or 21% of the shifts' mean size"}, "clean_face's_top_atoms'_binding_energies_in_r²SCAN_eV": ["Co bonded to 9 Co, 0.0 Å deep: 778.28", "Co bonded to 12 Co, 1.9 Å deep: 778.47"], "structure": {"about": "In Å, with z along the outward normal. The atoms with lines are numbered, and the rest of the species and the slab's nearest atoms follow.", "cell_ang": [[9.853, 0.0, 0.0], [-4.927, 8.533, 0.0], [0.0, 0.0, 20.0]], "atoms": ["P1 0.00 0.00 0.00", "Co2 -0.12 -1.49 -1.59", "Co3 2.35 -5.67 -1.67", "Co4 1.17 0.75 -1.64", "H -0.05 0.05 1.41", "H 0.01 -1.60 0.05", "H 2.31 -7.07 -0.62", "Co -1.38 0.73 -1.53", "Co 2.34 1.43 -3.63", "Co 1.11 -4.97 -3.62", "Co 2.36 -7.10 -3.61", "Co 3.57 -4.97 -3.62", "Co 2.35 2.86 -1.71", "Co 3.59 0.73 -1.71", "Co -1.36 -3.56 -1.71", "Co -0.12 -2.82 -3.61", "Co 1.10 -0.70 -3.58", "Co -0.13 1.43 -3.58", "Co 1.13 -3.56 -1.71", "Co 3.58 -3.55 -1.71", "Co -1.34 -0.69 -3.57", "Co -0.12 -5.67 -1.70", "Co 4.82 -5.66 -1.68", "Co -2.60 -1.43 -1.69", "Co 1.11 -7.81 -1.67", "Co 2.38 -1.41 -1.68", "Co 3.57 -0.70 -3.63", "Co 6.03 -4.97 -3.63", "Co 4.81 1.43 -3.62", "Co 2.34 -2.83 -3.63"]}, "run_times": ["the ground state of a slab in VASP, in PBEsol and then RPBE and then r²SCAN (68 atoms): 4,943 s on 16 vCPUs (Intel Xeon).", "a core hole of a slab in VASP, in PBEsol and then RPBE and then r²SCAN, 4 runs (68 atoms): 3,975 to 4,920 s each on 16 vCPUs (AMD EPYC, Intel Xeon)."]}